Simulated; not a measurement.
{"property": "local vibrational modes of a defect", "host": "germanium", "formula": "Ge", "defect": "P on a site of Ge paired with Sn on a site of Ge", "symbol": "P_Ge–Sn_Ge", "charge": "+1", "space_group_of_the_host": "Fd-3m", "series": ["Local modes of P on a site of Ge paired with another defect, in germanium", "Local modes of P_Ge–Sn_Ge in germanium, by charge", "Local modes of P_Ge–Sn_Ge(+1) across hosts"], "method": "Every value is calculated by DFT, and not measured, in the plane-wave PAW program VASP 6.6.1, and is in the meta-GGA r²SCAN unless it's under another method's name. The cell has 64 sites, on the measured lattice (at 298 K, doi:10.1107/S0021889875010965), with a shifted 2×2×2 k-mesh, a cutoff of 500 eV and the PAW files Ge_d, P_GW and Sn_d. Its charge has a uniform background, and its forces no correction for that. Each run began with a rough one in PBEsol, from neutral atoms, whose mismatch in charge can set off a BRMIX warning there. The form and spin that it starts from were the lowest at this charge in HSE06, in a search of many sites, shapes and spins in our DFT code, on an earlier build, in which this charge is stable for some Fermi levels. That leaves out states whose carrier spreads into the host's bands. Such a search misses a lower form in about 4% of cases. r²SCAN relaxed that start, and moved the light atom (P#1) by ±0.02 Å along three axes. The other force constants began as the perfect supercell's in r²SCAN, with guessed springs for new bonds. Those that a local mode needs were then calculated, by further moves along it, until at least 95% of it lay along calculated moves. That analysis is by our own code. To compare methods, r²SCAN, the screened hybrid HSE06 and the GGAs PBEsol and RPBE were each set to relax the defect in a cell of 64 sites with one k-point, and to move it there along the highest of those modes, up to three (only the highest of a degenerate set), allowing for a small change in their shape. All keep that one lattice. Each method's own would change its values. There is no dispersion term, spin–orbit coupling, temperature or zero-point expansion of the lattice.", "lab_check": "For modes of heavier atoms, r²SCAN passed a check against 45 measured lines in semiconductors, with none in an oxide. It found no mode for one. Its harmonic values of the rest were 2.0% off on average and 9% at worst, and its changes between defects in one host were 8% off, with the right sign in 269 of the 270 that were over 3%. HSE06 was about 2% off, and PBEsol and RPBE 3 to 4% too low. Over both H and heavier atoms, 45 isotope shifts were 4.6% off. Most of the measured lines were read in abstracts, reviews and tables, and no mode in a gap of the host's bands was among them.", "known_error": "No larger cell was tried in this host. In silicon, a cell of this size with this k-mesh mostly gave wavenumbers up to 3% lower than one of 216 sites, and another structure for H beside Pt or Ag. Harder PAW files at 950 eV changed 115 defects' modes by 0.5% on average and 7% at most. Moving every atom changed three defects' by at most 0.2%. A mode near a band's edge can count as local in one cell and not in another, and one can be missed if it's weakly localised, above all in a gap, or if it lies mostly on a displaced neighbour. Under 1,000 cm⁻¹ HSE06's values, which come from its forces, are now and then rough. ", "definitions": "A local mode here lies outside the perfect crystal's phonon bands (over 1% above their top, or in a gap and 2.5% clear of them), and has at least 30% of its kinetic energy on the light atoms and their neighbours. The defect's other atoms may have modes of their own, which are given apart, and only where they were calculated and lie over 2% above the bands. The point group is that of the atoms within about 3 Å of the defect, to 0.05 Å. Modes that it makes degenerate are given as one, at their mean, since the cell's shape and its k-points can split them, and can lower the point group too. Wavenumbers are harmonic unless they're called anharmonic, and are for each element's commonest isotope. Whether a mode shows in infrared absorption or Raman scattering isn't calculated. A light atom's force constants and own wavenumbers are with every other atom held, along its three principal axes, and aren't lines of a spectrum. Its quartiles are those of the wavenumbers among which its kinetic energy along that axis is shared once all atoms move. Inside the host's bands these are rough, since they rest mostly on the perfect crystal's force constants, and are no sharp lines. A small v is a vacancy.", "structure_in_r²SCAN": {"shape": "One P lies on a 4-fold site of Ge, with 3 Ge at 2.41 Å and 1 Sn at 2.57 Å. One Sn lies on a 4-fold site of Ge, with 1 P at 2.57 Å and 3 Ge at 2.59 Å. Those two atoms are 2.57 Å apart.", "point_group": "C3v", "atoms_Å": {"P#1": "0.000 0.000 0.000", "Ge#2": "-1.460 -1.352 1.352", "Ge#3": "1.352 1.460 1.352", "Ge#4": "1.352 -1.352 -1.460", "Sn#5": "-1.482 1.483 -1.483"}, "largest_force_left_eV/Å": 0.004}, "electrons_in_r²SCAN": {"net_spin_μB": 0, "least_gap_within_one_spin_at_the_k_point_eV": 0.86, "energies_of_other_net_spins_above_it_unrelaxed_with_64_sites_and_one_k_point_eV": {"2 μB": 0.81}}, "top_of_the_host's_phonon_bands_in_r²SCAN": "297 cm⁻¹, from the force constants of a perfect cell of 216 sites.", "local_modes": [{"r²SCAN_wavenumber_cm⁻¹": 340, "degeneracy": 2, "split_in_this_cell_into_cm⁻¹": [340, 340], "lies": "15% above the host's phonon bands", "shares_of_its_kinetic_energy": {"P#1": 0.78, "Ge#4": 0.07, "Ge#3": 0.06, "Ge#2": 0.06}, "by_method_with_64_sites_and_one_k_point_cm⁻¹": {"r²SCAN": 339, "HSE06": 352, "PBEsol": 333, "RPBE": 344}, "methods'_range_as_%_of_their_mean": 5.3}, {"r²SCAN_wavenumber_cm⁻¹": 340, "degeneracy": 1, "lies": "14% above the host's phonon bands", "shares_of_its_kinetic_energy": {"P#1": 0.81, "Sn#5": 0.06, "Ge#2": 0.04, "Ge#3": 0.03, "Ge#4": 0.02}, "moves_for_a_longest_of_1": {"P#1": "0.49 -0.56 0.67", "Ge#2": "0.00 0.09 -0.10", "Ge#3": "-0.08 0.02 -0.09", "Ge#4": "-0.06 0.07 -0.04", "Sn#5": "-0.08 0.08 -0.08"}, "changes_of_bonds_with_those_moves": {"P#1–Ge#4": -0.24, "P#1–Ge#3": -0.39, "P#1–Ge#2": -0.5, "P#1–Sn#5": 1.13}, "direction_of_P#1's_move": "7° from a ⟨111⟩ direction", "by_method_with_64_sites_and_one_k_point_cm⁻¹": {"r²SCAN": 342, "HSE06": 349, "PBEsol": 336, "RPBE": 341}, "methods'_range_as_%_of_their_mean": 3.6}], "light_atoms_in_r²SCAN": [{"atom": "P#1", "neighbours_Å": {"Ge#4": 2.406, "Ge#3": 2.406, "Ge#2": 2.406, "Sn#5": 2.567}, "principal_axes": [{"axis": "-0.58 0.58 -0.57", "force_constant_eV/Å²": 11.4, "own_wavenumber_cm⁻¹": 317, "quartiles_cm⁻¹": [340, 340, 340]}, {"axis": "-0.43 0.37 0.82", "force_constant_eV/Å²": 11.0, "own_wavenumber_cm⁻¹": 310, "quartiles_cm⁻¹": [340, 340, 340]}, {"axis": "0.69 0.73 0.03", "force_constant_eV/Å²": 11.0, "own_wavenumber_cm⁻¹": 310, "quartiles_cm⁻¹": [340, 340, 340]}]}], "bonds_by_method_with_64_sites_and_one_k_point_Å": {"mean from P#1 to Ge#4, Ge#3 and Ge#2": {"r²SCAN": 2.406, "HSE06": 2.404, "PBEsol": 2.405, "RPBE": 2.402}}, "host_crystal": {"primitive_cell_Å": ["0.0000 2.8289 -2.8289", "-2.8285 -2.8288 0.0000", "0.0000 2.8289 2.8289"], "supercell_matrices": {"64 sites": [[2, 4, 2], [2, 0, 2], [2, 0, -2]]}}, "run_times": ["r²SCAN relaxation, force constants and local modes, in VASP, in the small cell, on a 2×2×2 k-mesh (64 atoms): 3,359 s on 32 vCPUs (AMD EPYC).", "r²SCAN relaxation and displacements, in VASP, in the small cell (64 atoms): 1,072 s on 16 vCPUs (Intel Xeon).", "HSE06 relaxation and displacements, in VASP, in the small cell (64 atoms): 3,026 s on 32 vCPUs (AMD EPYC).", "PBEsol relaxation and displacements, in VASP, in the small cell (64 atoms): 360 s on 16 vCPUs (AMD EPYC).", "RPBE relaxation and displacements, in VASP, in the small cell (64 atoms): 475 s on 16 vCPUs (AMD EPYC).", "r²SCAN single point at another spin, in VASP, in the small cell (64 atoms): 151 s on 32 vCPUs (Intel Xeon)."]}